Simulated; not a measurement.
{"material": "amorphous Sb₂₈Te₇₂", "family": "selector and phase-change alloys", "design": {"base": "Te", "second": "Sb", "second_percent": 28, "third": null, "third_percent": 0, "fourth": null, "fourth_percent": 0}, "nominal_atomic_percent": {"Sb": 28.0, "Te": 72.0}, "method": "One cell of this glass, which learned potentials quenched from the melt and DFT then relaxed. One cell's values scatter about the glass's. The melts were cooled under a load, which was chosen to bring six trial glasses near their measured densities. So fast a quench leaves more disorder than a real glass has, and the composition may really crystallise or unmix. VASP then calculated the cells in r²SCAN+rVV10 at one k-point, without spin. A learned potential proposes how the ions follow a strain or a field, and directions in which it slides are pinned. That can leave one cell's modulus a fifth too high. The moduli are Voigt's averages, an upper bound. Neighbours are counted within 0.4 Å of the sum of their covalent radii but not across four-membered rings, and their means are over the atoms. The mean bond length averages each kind of bond's median. The formation energy is from the elements' crystals and molecules, with no correction. The electrons' responses are plain r²SCAN's. The spectrum is of independent electrons on a finer mesh, with the empty bands raised by HSE06's shift. Tauc's line is fitted where α is 100,000 to 400,000 per cm. The index is at 1550 nm, from that spectrum alone. The index leaves out the defects' absorption, below the Tauc gap or under 0.25 eV in r²SCAN. A nearly gapless cell's index can be a fifth from the others'.", "check_against_measurements": {"summary": "Against measurements on chalcogenide films and glasses, this method's mean error, and its root-mean-square error in a change, were: density 3% low and 4% (32 cases, and 1 with no value); Young's modulus 14% low and 20% (32 cases); index 7% high and 11% (18 cases); dielectric constant κ 4% high and 24% (8 cases, and 2 with no value); Tauc gap 22% low and 29% (27 cases). Over amorphous materials of all sorts, they were 1% high and 2% for 50 bond lengths, and 1% high and 13% for 53 coordination numbers. Between like materials the Tauc gap did no better than predicting no change. There were too few cases to judge dielectric constant κ. No formation energy or thermal conductivity was compared.", "properties": {"density": {"bar": "met", "least_change_taken_as_resolved": "10%"}, "Young's modulus": {"bar": "missed, with an error in a change of 20%, against a bar of 13% and 44% for predicting no change", "least_change_taken_as_resolved": "22%"}, "refractive index": {"bar": "missed, with an error in a change of 11%, against a bar of 3.5% and 22% for predicting no change", "least_change_taken_as_resolved": "13%"}, "mean bond length": {"bar": "missed, with an error in a change of 2.7% among films, against a bar of 2% and 22% for predicting no change", "least_change_taken_as_resolved": "4%"}, "mean coordination number": {"bar": "missed, with an error in a change of 13% (15% among films), against a bar of 10% and 69% for predicting no change", "least_change_taken_as_resolved": "17%"}}, "failed": {"Tauc gap, between like materials": "an error in a change of 29%, against a bar of 9% and 24% for predicting no change"}}, "atoms_in_the_cell": {"Sb": 28, "Te": 72}, "density_g_per_cm3": 5.851, "youngs_modulus_gpa": 18.677, "mean_coordination": 2.68, "mean_bond_length_angstrom": 2.903, "formation_energy_ev_per_atom": 0.036, "refractive_index": 4.959, "tauc_gap_ev": 0.648, "bulk_modulus_gpa": 18.096, "shear_modulus_gpa": 7.032, "hse06_gap_between_levels_at_gamma_ev": 0.292, "failures": ["It gave no response to a field. Its gap in r²SCAN is under 0.25 eV, which is too narrow for a finite field."], "structure_from_the_learned_potential": {"cubic_cell_side_angstrom": 15.044, "positions_angstrom": {"Sb": [[0.706, 13.392, 6.346], [4.198, 6.543, 3.971], [11.479, 7.561, 0.672], [3.976, 11.354, 5.804], [12.165, 2.576, 5.3], [14.785, 5.957, 5.987], [5.111, 8.23, 8.457], [10.609, 12.66, 7.013], [1.578, 10.417, 9.251], [9.902, 1.524, 14.332], [11.074, 0.232, 10.471], [1.321, 3.537, 2.86], [5.51, 0.168, 1.979], [12.448, 13.327, 14.9], [4.015, 5.762, 12.689], [8.994, 9.87, 13.171], [1.188, 3.46, 9.938], [8.437, 3.202, 8.677], [0.04, 7.545, 2.185], [7.006, 0.086, 5.81], [7.268, 9.03, 5.196], [4.436, 1.534, 9.689], [3.655, 11.821, 13.795], [13.861, 0.323, 2.223], [8.689, 5.558, 13.228], [6.066, 9.153, 0.62], [12.822, 5.844, 9.74], [10.119, 14.503, 3.444]], "Te": [[5.965, 2.73, 7.289], [13.526, 4.618, 3.793], [2.369, 6.193, 1.438], [9.927, 5.036, 0.728], [0.846, 13.464, 0.424], [2.836, 12.767, 8.194], [13.811, 3.972, 7.807], [9.096, 12.654, 9.443], [12.797, 10.34, 1.133], [6.007, 6.483, 1.572], [5.609, 5.345, 10.384], [6.368, 6.468, 6.055], [5.023, 9.635, 3.557], [8.505, 10.061, 10.305], [13.617, 10.109, 12.462], [10.811, 7.705, 12.751], [11.545, 11.95, 12.55], [11.38, 3.024, 10.357], [3.599, 12.843, 1.41], [8.944, 9.518, 1.509], [6.637, 12.514, 1.765], [3.869, 9.488, 10.825], [0.682, 11.789, 11.76], [8.544, 7.188, 3.028], [11.486, 2.014, 2.511], [0.663, 9.956, 0.811], [9.718, 13.432, 0.803], [2.336, 1.588, 7.745], [8.652, 0.319, 12.079], [1.824, 7.241, 11.401], [11.093, 3.891, 13.132], [0.527, 1.085, 4.286], [14.143, 11.259, 7.283], [6.3, 10.642, 7.55], [10.497, 6.246, 7.125], [9.704, 4.081, 5.54], [2.852, 8.774, 6.741], [2.93, 3.227, 12.31], [12.837, 13.377, 4.133], [1.417, 11.698, 4.074], [6.491, 12.368, 13.867], [12.552, 0.692, 13.429], [2.285, 4.786, 5.828], [5.087, 3.752, 3.893], [5.482, 12.629, 10.835], [0.295, 9.369, 5.004], [14.081, 8.138, 8.732], [0.416, 0.662, 11.352], [14.725, 0.167, 8.675], [10.409, 9.712, 6.82], [6.05, 0.857, 14.179], [3.071, 14.379, 11.412], [11.951, 10.275, 3.798], [14.949, 2.785, 0.456], [7.147, 2.988, 11.243], [1.671, 0.889, 14.383], [11.475, 9.227, 9.324], [7.265, 3.233, 15.011], [11.527, 7.473, 3.786], [14.666, 5.143, 11.803], [6.338, 14.612, 9.037], [8.596, 6.075, 9.22], [2.199, 5.978, 8.701], [3.863, 2.852, 1.59], [13.866, 6.269, 15.035], [7.811, 1.476, 3.351], [12.996, 12.928, 9.256], [4.441, 14.452, 4.86], [8.428, 12.483, 5.012], [6.733, 8.121, 13.017], [3.241, 9.102, 14.634], [10.081, 0.559, 7.709]]}}, "structure_relaxed_by_dft": {"cubic_cell_side_angstrom": 15.29, "positions_angstrom": {"Sb": [[0.844, 13.685, 6.603], [4.312, 6.496, 3.977], [11.759, 7.857, 0.884], [3.868, 11.371, 5.96], [12.473, 2.706, 5.337], [15.144, 5.993, 6.234], [4.748, 8.237, 8.484], [10.796, 12.872, 7.24], [1.348, 10.593, 9.46], [10.064, 1.554, 14.535], [11.18, 0.299, 10.673], [1.572, 3.496, 2.749], [5.601, 0.33, 1.907], [12.414, 13.485, 15.057], [4.163, 6.043, 12.996], [9.186, 9.973, 13.163], [1.381, 3.611, 10.318], [8.323, 3.211, 8.932], [0.488, 7.609, 1.948], [7.286, 0.096, 5.887], [7.252, 9.106, 5.269], [4.189, 1.416, 9.608], [4.104, 12.174, 14.216], [14.229, 0.273, 2.074], [9.103, 5.787, 13.363], [6.269, 9.242, 0.763], [13.007, 5.769, 9.902], [10.44, 14.806, 3.54]], "Te": [[5.935, 2.718, 7.318], [13.992, 4.656, 3.956], [2.71, 6.15, 1.033], [10.127, 5.195, 0.674], [0.857, 13.88, 15.194], [2.885, 12.806, 8.411], [14.191, 3.985, 8.001], [9.085, 12.872, 9.551], [13.208, 10.523, 1.238], [6.246, 6.39, 1.764], [5.658, 5.506, 10.546], [6.313, 6.523, 6.094], [5.012, 9.713, 3.638], [8.436, 10.268, 10.383], [13.975, 10.481, 12.913], [11.093, 7.85, 12.864], [11.696, 12.047, 12.662], [11.366, 3.105, 10.492], [3.331, 13.389, 1.413], [9.002, 9.626, 1.735], [6.188, 12.889, 2.592], [3.885, 9.655, 10.933], [0.684, 12.134, 11.871], [8.589, 7.192, 3.13], [11.875, 2.039, 2.557], [0.983, 10.13, 0.745], [9.821, 13.857, 0.907], [2.356, 1.225, 7.387], [8.789, 0.337, 12.285], [2.03, 7.535, 11.749], [11.346, 3.923, 13.317], [0.946, 0.919, 3.944], [14.319, 11.564, 7.649], [6.166, 10.647, 7.605], [10.736, 6.178, 7.403], [10.026, 4.185, 5.563], [2.529, 8.96, 6.794], [3.124, 3.472, 12.683], [13.146, 13.61, 4.126], [1.249, 11.82, 4.155], [6.828, 12.037, 15.041], [12.791, 0.58, 13.633], [2.459, 4.938, 6.315], [4.759, 3.585, 4.019], [5.496, 13.007, 11.08], [15.098, 9.677, 5.0], [14.079, 8.215, 8.913], [0.422, 0.872, 11.385], [15.072, 0.266, 8.662], [10.495, 9.91, 6.852], [6.138, 0.755, 14.408], [3.1, 14.638, 11.504], [12.368, 10.486, 3.936], [15.16, 2.836, 0.465], [6.931, 3.126, 11.433], [1.658, 1.173, 14.4], [11.416, 9.14, 9.359], [7.551, 3.058, 15.284], [11.813, 7.659, 3.803], [14.982, 5.164, 11.969], [6.259, 14.87, 9.122], [8.504, 6.102, 9.233], [2.243, 6.212, 8.901], [4.075, 3.027, 1.359], [14.085, 6.5, 0.031], [7.994, 1.436, 3.403], [13.159, 13.336, 9.45], [4.782, 14.46, 4.817], [8.714, 12.786, 5.14], [6.898, 8.214, 13.394], [3.452, 9.43, 14.764], [10.136, 0.488, 7.941]]}}, "run_times": ["melt and quench on a learned NEP in LAMMPS, and an anneal on PET-MAD-S 1.6, 6 runs (100 atoms): 712 to 1,167 s each on 4 vCPUs (AMD EPYC, Intel Xeon).", "r²SCAN+rVV10 relaxation in VASP, 5 runs (100 atoms): 915 to 1,919 s each on 16 vCPUs (AMD EPYC, Intel Xeon).", "a step, with no result, 4 runs: 65 to 95 s each on 16 vCPUs (Intel Xeon).", "r²SCAN+rVV10 elastic constants in VASP, 5 runs (100 atoms): 1,062 to 1,438 s each on 16 vCPUs (AMD EPYC, Intel Xeon).", "HSE06 levels in VASP, 4 runs (100 atoms): 155 to 269 s each on 16 vCPUs (AMD EPYC, Intel Xeon).", "r²SCAN optical spectrum in VASP, 4 runs (100 atoms): 455 to 695 s each on 16 vCPUs (AMD EPYC, Intel Xeon)."]}